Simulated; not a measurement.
{"formula": "Y2AgAu4Al3", "space_group": "P-4m2", "property": "electric field gradients and quadrupole couplings", "method": {"name": "r²SCAN", "program": "dft", "known_error": "These runs use's own PAW data, which differ from the ground state's."}, "notes": ["The gradients are for atoms at rest. Vzz is the tensor's principal value of largest size. A coupling is the size of eQVzz/h, for the isotope's tabulated quadrupole moment Q (Stone, IAEA, INDC(NDS)-0833, 2021). A site's number counts its element's sites in the structure's order.", "Spin–orbit coupling is left out, which can move the gradients at and beside Au. In our tests it moved some heavy elements' by next to nothing, and Bi's in Bi₂Se₃ by over half.", "At Y, Ag, Al1 and Al2, a coarser mesh of k-points may change the gradient by up to a quarter, or by 0.04 × 10²¹ V/m² where it is small."], "caution": "Some of these results are doubtful; see the notes after them.", "structure": {"cell": {"a": 4.278, "c": 10.9}, "sites": [["Y", "2g", 0, 0.5, 0.2524], ["Ag", "1a", 0, 0, 0], ["Au", "1c", 0.5, 0.5, 0.5], ["Au", "1d", 0, 0, 0.5], ["Au", "2g", 0, 0.5, 0.8501], ["Al", "1b", 0.5, 0.5, 0], ["Al", "2g", 0, 0.5, 0.6269]], "relaxed_in": "r²SCAN", "starting_structure": "a calculated one from the Alexandria database"}, "values": {"sites": {"Y": {"Vzz_1e21_V_per_m2": 3.53, "asymmetry": 0.03}, "Ag": {"Vzz_1e21_V_per_m2": -1.71, "asymmetry": 0.0}, "Au1": {"Vzz_1e21_V_per_m2": -9.25, "asymmetry": 0.0, "Vzz_axis": "along c", "isotope": "197Au", "quadrupole_coupling_size_MHz": 122, "highest_NQR_line_MHz": 61.1}, "Au2": {"Vzz_1e21_V_per_m2": -9.19, "asymmetry": 0.0, "Vzz_axis": "along c", "isotope": "197Au", "quadrupole_coupling_size_MHz": 122, "highest_NQR_line_MHz": 60.8}, "Au3": {"Vzz_1e21_V_per_m2": 2.12, "asymmetry": 0.64, "Vzz_axis": "at right angles to c", "isotope": "197Au", "quadrupole_coupling_size_MHz": 28.0, "highest_NQR_line_MHz": 14.9}, "Al1": {"Vzz_1e21_V_per_m2": -0.62, "asymmetry": 0.0, "isotope": "27Al", "quadrupole_coupling_size_MHz": 2.21, "highest_NQR_line_MHz": 0.662}, "Al2": {"Vzz_1e21_V_per_m2": -0.49, "asymmetry": 0.37, "isotope": "27Al", "quadrupole_coupling_size_MHz": 1.73, "highest_NQR_line_MHz": 0.505}}}, "ground_state": {"method": "r²SCAN", "program": "dft", "energy_above_hull_meV_per_atom": 87, "magnetic_order": "none"}, "notes_on_the_results": {"notes": ["At Au3, a coarser mesh of k-points changes the gradient by 10%.", "By Löwdin's projections in the DFT code, Au1's d orbitals hold 9.60 electrons, and dxy + dx²−y² − (dxz + dyz)/2 − dz² is +0.01, with z along the axis of Vzz; Au2's d orbitals hold 9.59 electrons, and dxy + dx²−y² − (dxz + dyz)/2 − dz² is +0.02, with z along the axis of Vzz; Au3's d orbitals hold 9.60 electrons, and dxy + dx²−y² − (dxz + dyz)/2 − dz² is −0.05, with z along the axis of Vzz. These counts move charge from anions to cations, so they compare only between sites with like neighbours, and to about 0.03 electron. A positive imbalance makes Vzz more positive, but uneven p orbitals, which aren't counted, often outweigh it.", "The gradient at Au1, Au2 and Au3 is less sure than the known error says. Those of linear gold(I) were 11 to 38% too small, and those of square-planar gold(III) up to 1.9 mm/s off, most of all where the measured one is near zero."]}, "run_times": {"this_property": ["r²SCAN single point with electric field gradients (10 atoms, 1,960 k-points): 50 s on 4 vCPUs (AMD EPYC).", "r²SCAN single point with electric field gradients on a coarser k-mesh as a check (10 atoms, 968 k-points): 90 s on 4 vCPUs (Intel Xeon).", "r²SCAN single point (10 atoms, 432 k-points): 35 s on 4 vCPUs (AMD EPYC).", "Together these used 12 vCPU-minutes."]}}